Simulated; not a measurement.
{"material": "amorphous Ge₂₅Sn₁₂Te₆₃", "nominal_atomic_percent": {"Ge": 25.0, "Sn": 12.0, "Te": 63.0}, "how_its_cells_were_made": "A learned potential (a NEP) cooled 6 melts of about 100 atoms (starting temperature 1200 K) at 0.7 to 2.1 K/ps, under 0.3 GPa, and another, PET-MAD, annealed them. VASP, in r²SCAN+rVV10 without spin, then relaxed each glass's atoms and volume at 0 K. The melts were cooled under a load, which was chosen to bring six trial glasses near their measured densities. So fast a quench leaves more disorder than a real glass has, and the composition may really crystallise or unmix.", "cell": "Number 3 of 6. One cell's values scatter about the glass's.", "atoms_in_the_cell": {"Ge": 25, "Sn": 12, "Te": 63}, "structure": {"method": "A learned potential's quench, last relaxed in r²SCAN+rVV10 by our DFT code.", "cubic_cell_side_angstrom": 14.983, "positions_angstrom": {"Ge": [[14.33, 9.43, 6.95], [8.72, 12.5, 11.69], [8.4, 9.51, 8.62], [10.06, 0.7, 13.58], [13.2, 1.78, 6.38], [1.37, 11.35, 10.92], [10.45, 7.34, 1.74], [7.33, 11.9, 13.85], [4.34, 3.49, 2.97], [4.31, 2.99, 11.74], [12.42, 8.67, 8.51], [12.46, 0.91, 10.16], [2.87, 8.31, 6.56], [11.16, 10.64, 0.56], [2.84, 10.66, 1.22], [13.06, 13.8, 0.15], [6.48, 0.0, 3.83], [5.87, 1.35, 0.12], [2.29, 1.44, 7.55], [7.93, 4.46, 1.99], [3.37, 9.69, 13.95], [11.54, 7.71, 5.3], [9.04, 0.99, 10.04], [7.33, 2.84, 9.93], [1.71, 12.05, 7.56]], "Sn": [[4.21, 13.97, 12.27], [14.34, 4.36, 9.11], [5.45, 5.66, 5.77], [9.23, 11.62, 6.6], [5.86, 6.31, 9.48], [10.15, 0.24, 3.6], [6.6, 1.35, 7.03], [14.15, 9.86, 3.24], [4.22, 7.52, 2.36], [11.96, 3.74, 0.75], [11.56, 6.99, 12.83], [14.31, 0.46, 3.16]], "Te": [[3.46, 1.5, 13.76], [3.53, 11.62, 9.43], [1.76, 2.89, 2.3], [10.42, 14.31, 6.48], [7.73, 0.1, 12.29], [3.84, 7.58, 11.23], [6.57, 4.32, 12.01], [4.02, 7.13, 14.44], [9.52, 2.07, 0.78], [13.48, 7.75, 10.72], [13.39, 14.15, 6.47], [14.78, 2.1, 11.16], [7.68, 4.45, 7.88], [3.55, 4.53, 8.39], [5.1, 10.19, 12.02], [9.16, 12.99, 0.49], [12.79, 10.87, 12.29], [14.02, 1.23, 0.31], [11.08, 10.19, 4.61], [1.53, 14.24, 6.04], [12.8, 8.18, 1.03], [14.63, 11.67, 14.75], [10.42, 5.85, 3.83], [10.78, 6.85, 7.6], [1.14, 9.3, 12.59], [12.35, 13.26, 2.62], [9.39, 5.79, 14.95], [7.99, 7.89, 10.84], [5.11, 1.39, 9.78], [7.84, 2.17, 4.49], [1.6, 0.17, 10.08], [12.24, 2.46, 4.05], [10.78, 10.72, 9.07], [9.02, 9.58, 2.04], [4.87, 10.25, 2.76], [7.21, 11.84, 9.53], [13.18, 4.4, 12.96], [11.78, 2.87, 8.28], [10.14, 9.81, 13.15], [1.27, 8.63, 1.62], [5.87, 13.68, 5.96], [14.5, 11.68, 9.09], [6.82, 6.73, 3.34], [2.74, 6.4, 4.69], [11.6, 13.45, 12.95], [5.45, 8.34, 7.23], [14.1, 7.4, 4.93], [5.67, 4.1, 0.56], [2.29, 10.61, 5.4], [1.07, 7.92, 8.39], [7.44, 9.32, 14.61], [5.17, 13.0, 14.85], [0.43, 3.17, 6.52], [0.33, 5.18, 1.72], [0.63, 5.47, 13.97], [4.39, 0.76, 2.42], [1.2, 13.51, 12.47], [1.62, 12.91, 1.54], [10.74, 2.48, 11.62], [7.89, 12.9, 3.0], [2.46, 4.84, 10.99], [9.75, 5.71, 10.9], [4.2, 2.56, 5.92]]}}, "density": {"method": "The volume that VASP's r²SCAN+rVV10 gave after the learned potential's quench.", "known_error": "It was about 4% under the measured density in 32 chalcogenide glasses and films.", "g_per_cm3": 5.57}, "thermal_conductivity": {"method": "Calculated by the harmonic theory of Allen and Feldman, in r²SCAN+rVV10 without spin, by our plane-wave PAW DFT code. That relaxed the cell's atoms again at its volume, to 0.003 eV/Å, and found its force constants by perturbation theory, at 300 eV and Γ. They were interpolated to 4×4×4 wavevectors. The long-ranged forces of the Born charges are left out in this cell, where the filled and empty levels at that k-point, which may be a defect's, lie within 0.5 eV, and the levels there are smeared by 0.05 eV. A mode's diffusivity sums its couplings to the others by the heat flux, and we gave that sum's delta function a Gaussian's standard deviation of 0.29 meV, which is four spacings of the lower half of the modes. The modes have Bose–Einstein statistics, and the structure is frozen at every temperature. Anharmonicity, the long free paths of sound waves, any electrons' heat and a film's interfaces are left out.", "known_error": "It usually reads low, and it failed its check on changes. For about 35 chalcogenide glasses and films at room temperature, it gave a median of about 0.75 of the measured value, and 0.6 to 1.15 for eight in ten. Most bulk selenides read about 0.7, as did Ge₂Sb₂Te₅, the best-measured film, while one laboratory's films and two Te-rich glasses mostly read high. It followed the changes among bulk Ge–Ga–Se glasses, but among like tellurides it did worse than assuming none. Other temperatures are unchecked, and many such glasses soften or crystallise below 600 K.", "at_300_k_w_per_m_k": 0.139, "along_x_y_and_z_at_300_k_w_per_m_k": [0.133, 0.132, 0.151], "by_temperature_w_per_m_k": {"100 K": 0.131, "150 K": 0.135, "200 K": 0.137, "250 K": 0.138, "300 K": 0.139, "400 K": 0.139, "500 K": 0.139, "600 K": 0.139}}, "notes_on_the_results": {"remarks": ["2 of the 6 melts showed Bragg peaks at first, and ended amorphous only when cooled again, faster."]}, "run_times": ["r²SCAN+rVV10 relaxation, perturbation theory and Allen–Feldman sums in our DFT code (100 atoms): 2,786 s on 16 vCPUs (AMD EPYC)."]}